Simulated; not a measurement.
{"material": "amorphous Si₅₄Al₂₄Y₂₂ oxynitride with 5% N", "nominal_atomic_percent": {"Al": 8.8, "N": 3.17, "O": 60.16, "Si": 19.8, "Y": 8.07}, "how_its_cells_were_made": "The learned potential PET-MAD-S 1.6 cooled 6 melts of about 101 atoms (starting temperature 3900 to 4300 K) at 87 to 94 K/ps, with its pressure corrected to DFT's, to 45% of their starting temperature, and then to 300 K in a few ps. VASP, in r²SCAN+rVV10 without spin, then relaxed each glass's atoms and volume at 0 K. Springs kept the hot anions from pairing. So fast a quench leaves more disorder than a real glass has, and the composition may really crystallise or unmix.", "cell": "Number 6 of 6. One cell's values scatter about the glass's.", "atoms_in_the_cell": {"Al": 9, "N": 3, "O": 61, "Si": 20, "Y": 8}, "structure": {"method": "A learned potential's quench, last relaxed in r²SCAN+rVV10 by our DFT code.", "cubic_cell_side_angstrom": 10.916, "positions_angstrom": {"Al": [[4.78, 9.81, 9.56], [8.26, 0.09, 7.39], [5.28, 10.4, 6.25], [10.45, 5.5, 0.22], [4.16, 7.83, 7.42], [7.44, 4.06, 0.09], [5.91, 10.46, 3.4], [8.84, 0.01, 2.02], [8.05, 6.33, 4.5]], "N": [[5.73, 9.64, 1.64], [3.81, 8.7, 10.75], [9.58, 1.3, 3.17]], "O": [[0.17, 3.18, 2.45], [3.95, 6.87, 8.81], [5.76, 0.91, 5.24], [8.6, 0.82, 5.83], [6.15, 2.94, 6.85], [6.44, 9.53, 9.9], [6.44, 3.17, 9.73], [0.37, 6.92, 7.23], [3.35, 6.0, 0.17], [8.49, 3.28, 8.26], [4.48, 3.06, 4.65], [5.12, 4.54, 2.52], [7.75, 0.09, 0.7], [8.47, 7.86, 5.38], [10.42, 7.13, 1.0], [1.86, 5.11, 8.5], [10.04, 9.68, 1.68], [3.55, 0.21, 6.29], [1.06, 5.62, 2.68], [0.64, 7.47, 4.31], [1.58, 7.49, 9.57], [9.58, 5.6, 3.96], [10.24, 3.02, 6.37], [1.93, 3.12, 6.74], [7.25, 7.3, 7.67], [1.17, 10.08, 7.24], [3.12, 8.79, 2.49], [3.5, 5.57, 4.34], [9.11, 9.35, 7.44], [4.42, 0.6, 9.89], [4.98, 7.16, 2.13], [10.19, 10.02, 4.47], [0.29, 2.95, 8.78], [6.93, 9.81, 6.63], [4.66, 9.46, 7.83], [6.27, 5.39, 0.43], [0.81, 4.79, 5.09], [1.82, 0.87, 10.25], [1.98, 10.04, 4.7], [7.19, 5.48, 5.73], [7.24, 2.85, 1.35], [10.4, 5.82, 9.44], [10.15, 9.16, 10.1], [7.23, 5.99, 2.95], [5.09, 9.48, 4.64], [7.75, 10.56, 3.47], [9.01, 4.57, 0.66], [3.05, 2.87, 8.99], [4.89, 0.89, 2.79], [8.06, 8.34, 0.71], [5.13, 6.99, 6.25], [5.84, 5.15, 8.12], [3.9, 2.62, 0.37], [7.18, 3.0, 4.31], [9.74, 0.96, 8.17], [1.39, 0.66, 2.6], [1.01, 4.47, 0.44], [2.7, 3.55, 2.75], [7.07, 1.02, 8.28], [2.88, 8.37, 6.32], [1.01, 2.1, 4.61]], "Si": [[5.93, 5.83, 1.98], [4.37, 8.6, 1.44], [0.32, 1.71, 3.14], [7.86, 8.49, 6.78], [1.74, 3.53, 8.3], [3.2, 1.67, 10.17], [0.27, 5.91, 4.05], [3.1, 7.27, 10.16], [0.75, 6.37, 8.67], [6.98, 9.53, 0.47], [9.69, 8.47, 0.54], [6.01, 2.52, 5.27], [2.43, 9.96, 6.25], [9.89, 2.56, 7.9], [9.02, 0.22, 4.45], [3.96, 4.26, 3.6], [6.97, 2.63, 8.24], [1.39, 4.21, 1.96], [6.36, 6.09, 6.96], [0.74, 3.32, 5.68]], "Y": [[0.95, 9.33, 2.91], [10.75, 8.56, 6.1], [8.59, 3.61, 2.84], [4.53, 4.73, 9.78], [3.81, 7.64, 4.35], [3.24, 1.08, 4.11], [0.37, 10.63, 9.19], [5.7, 1.44, 0.84]]}}, "density": {"method": "The volume that VASP's r²SCAN+rVV10 gave after the learned potential's quench.", "known_error": "It was 4% from the measured density (root mean square) in 45 oxide glasses and dense films.", "g_per_cm3": 3.23}, "thermal_conductivity": {"method": "Calculated by the harmonic theory of Allen and Feldman, in r²SCAN+rVV10 without spin, by our plane-wave PAW DFT code. That relaxed the cell's atoms again at its volume, to 0.003 eV/Å, and found its force constants by perturbation theory, at 500 eV and Γ. They were interpolated to 4×4×4 wavevectors, with the long-ranged forces of the Born charges. A mode's diffusivity sums its couplings to the others by the heat flux, and we gave that sum's delta function a Gaussian's standard deviation of 1.4 meV, which is four spacings of the lower half of the modes. The modes have Bose–Einstein statistics, and the structure is frozen at every temperature. Anharmonicity, the long free paths of sound waves, any electrons' heat and a film's interfaces are left out.", "known_error": "It usually reads low, and it failed its check on films. For about 55 bulk oxide glasses at room temperature, it gave a median 0.8 of the measured value, and 0.65 to 1.1 for eight in ten. About a quarter of those were measured as diffusivities, which we multiplied by our own heat capacities. For 19 oxide and nitride films the median was 0.8 too, but that range was 0.5 to 1.6, and it predicted the changes between one laboratory's films no better than assuming none. In–Zn and In–Ga–Zn oxides read 0.45 to 0.75, and no oxide of Hf or Zr could be checked. Other temperatures are nearly unchecked, and the cold values can be much lower still, as Si₃N₄'s was at 100 K.", "at_300_k_w_per_m_k": 0.839, "along_x_y_and_z_at_300_k_w_per_m_k": [0.91, 0.86, 0.747], "by_temperature_w_per_m_k": {"100 K": 0.418, "150 K": 0.579, "200 K": 0.694, "250 K": 0.777, "300 K": 0.839, "400 K": 0.924, "500 K": 0.976, "600 K": 1.01}}, "dielectric_response": {"method": "Perturbation theory in r²SCAN+rVV10 by our DFT code, on a shifted 2×2×2 mesh, with the ions' part from the harmonic modes at Γ. One soft mode can dominate that part in a cell.", "known_error": "These weren't themselves checked against measurements. In 356 oxide cells both constants were a median 2% above those of a method in VASP, whose static constant erred by about 25% against measured oxides. That one was 1.6 to 1.8 times too high for five of nine films with much La or Zr, and only 0.4 to 0.6 of the four highest measured constants, those of Nb₂O₅, SrTa₂O₆, LaLuO₃ and a bismuth borate.", "electronic_dielectric_constant": 2.79, "static_dielectric_constant": 7.82, "mean_born_charges_e": {"Al": 2.72, "N": -2.08, "O": -1.82, "Si": 3.19, "Y": 3.64}}, "run_times": ["r²SCAN+rVV10 relaxation, perturbation theory with a field and Allen–Feldman sums in our DFT code (101 atoms): 484 s on 16 vCPUs (AMD EPYC)."]}